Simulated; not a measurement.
{"formula": "Li4CeY3Se8", "space_group": "R-3m", "property": "orbital make-up of the electronic states", "method": {"name": "r²SCAN, with Löwdin's projections of the states", "program": "our DFT code", "known_error": "In our tests on 61 crystals, our DFT code and VASP agreed within 0.05 eV on a centre and 1 point on a share nine times in ten, but another choice of orbitals often changes a share by 10 to 60% of itself, and typically moves a centre by 0.1 eV, or by 0.3 for an early metal's d and 0.7 for a metal's p."}, "notes": ["Our DFT code projects the states on free atoms' orbitals, made orthogonal by Löwdin's method, and our own script averages over energy, so counts and shares are approximate.", "The remaining notes are on the crystal's structure and ground state.", "r²SCAN leaves the 4f electron of trivalent Ce at the Fermi level, which can make an insulator a metal. A partly filled 4f shell has several states in r²SCAN, and a calculation can end in one that is up to 0.1 eV per atom above the lowest.", "Beside the open 4f shell of trivalent Ce, Eu or Yb, the gap in r²SCAN usually opens at the 4f levels, and was 4 to 8 times too narrow in our tests on five oxides.", "r²SCAN can choose the wrong magnetic order, or give one to a crystal that really has none."], "caution": "The crystal's structure or ground state is in some doubt; see the notes after the results.", "values": {"filled_shells": null, "shares_of_the_band_edges_percent": null}, "structure": {"cell": {"a": 8.22, "c": 19.497}, "sites": [["Li", "3a", 0, 0, 0], ["Li", "9e", 0.5, 0, 0], ["Ce", "3b", 0, 0, 0.5], ["Y", "9d", 0.5, 0, 0.5], ["Se", "6c", 0, 0, 0.2502], ["Se", "18h", 0.1624, 0.8376, 0.082]], "relaxed_in": "r²SCAN", "starting_structure": "a calculated one from the Alexandria database"}, "ground_state": {"method": "r²SCAN", "program": "our DFT code", "energy_above_hull_meV_per_atom": 4, "magnetic_order": "antiferromagnetic", "kind_of_order_is_decided_in_this_method": false}, "notes_on_the_results": {"notes": ["A run for this analysis departs from the ground state's: a moment differs by 1.99 μB and the gap between the same k-points is 0.40 eV in place of 0.68. So one of the two isn't converged, or they are in different states. For that reason its figures, which follow, don't count as the crystal's values. Filled states per atom, of the shells that this analysis covers, with their centre, and in brackets their mean energies around the 10% and the 90% mark: Ce 5d, 1.8 electrons at −4.49 eV (−12.49 to −2.68); Ce 4f, 1.2 electrons at −0.48 eV (−2.61 to −0.01); Y 4d, 1.8 electrons at −4.35 eV (−12.03 to −2.69); Se 4p, 4.9 electrons at −3.36 eV (−4.61 to −2.25). Energies are from the valence-band top, and states are counted down to −12 eV, or −17 for Ce 5d, Y 4d and Se 4p. A shell may have gaps between its marks, and a little weight in a distant band can pull either one far out. The d shells of Ce and Y are wide enough to take in part of their neighbours' states, so their counts can be too high.", "A run for this analysis departs from the ground state's: a moment differs by 1.99 μB and the gap between the same k-points is 0.40 eV in place of 0.68. So one of the two isn't converged, or they are in different states. For that reason its figures, which follow, don't count as the crystal's values. States within 0.3 eV of the valence-band top: 96% Ce 4f, 2% Se 4p and 2% Y 4d. The highest filled state itself is 96% Ce 4f, 2% Se 4p and 1% Y 4d. States within 0.3 eV of the conduction-band bottom: 79% Ce 4f, 13% Y 4d, 3% Ce 5d and 3% Se 4p. The lowest empty state itself is 64% Y 4d, 21% Ce 5d, 8% Se 4p and 7% in other orbitals. The analysis covers only Ce 5d, Ce 4f, Y 4d and Se 4p, so any other shell, such as the s of Li, Ce and Y, counts among the other orbitals, however large its part.", "The remaining notes are on the crystal's structure and ground state.", "The magnetic order is undecided, since the states that were compared may fill their orbitals differently."]}, "run_times": {"this_property": ["Our DFT code, r²SCAN single point with density of states (32 atoms, 5×5×5 k-mesh, 9×9×9 k-mesh for the density of states, spin-polarised): 38 min on 32 vCPUs (AMD EPYC).", "Our DFT code, r²SCAN single point with density of states (32 atoms, 6×6×6 k-mesh, 9×9×9 k-mesh for the density of states, spin-polarised): 39 min on 16 vCPUs (Intel Xeon).", "Together these used 30 vCPU-hours."]}}